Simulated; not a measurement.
{"formula": "CsLiMnSe2", "space_group": "I-4m2", "property": "band gap", "method": {"name": "HSE06, without phonons or spin–orbit coupling", "program": "dft", "known_error": "In our tests on eight chalcogenides of divalent manganese, HSE06 missed the measured gap by 0.3 eV on average, and was about 1 eV too narrow in the one oxide."}, "notes": ["Whether the gap is direct is judged in the zone of the magnetic cell, which is twice as large as the crystal's primitive cell and folds its bands.", "Excitations within a partly filled d shell can absorb light far below this gap.", "The remaining notes are on the crystal's structure and ground state.", "r²SCAN+rVV10 can choose the wrong magnetic order, or give one to a crystal that really has none."], "structure": {"cell": {"a": 4.264, "c": 14.447}, "sites": [["Cs", "2a", 0, 0, 0], ["Li", "2c", 0, 0.5, 0.25], ["Mn", "2d", 0, 0.5, 0.75], ["Se", "4e", 0, 0, 0.3465]], "relaxed_in": "r²SCAN+rVV10", "starting_structure": "a calculated one, made by putting other elements into a structure from the Materials Project or the Crystallography Open Database and relaxing it with the learned potential PET-OMat"}, "values": {"band_gap_eV": 3.22, "gap_type": "indirect", "least_direct_gap_eV": 3.57}, "ground_state": {"method": "r²SCAN+rVV10", "program": "dft", "energy_above_hull_meV_per_atom": 0, "band_gap_eV": 2.38, "magnetic_order": "antiferromagnetic"}, "run_times": {"this_property": ["HSE06 single point with band energies (10 atoms, 36 k-points, bands at 5 k-points, spin-polarised): 48 s on 16 vCPUs (Intel Xeon)."]}}